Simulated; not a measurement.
{"formula": "GdBiO4", "space_group": "P2_1/c", "property": "lattice thermal conductivity", "of": {"temperature_K": 300}, "method": {"name": "the phonons' Boltzmann equation with three-phonon, four-phonon and isotope scattering but none by spins, and wave-like tunnelling between branches, on forces from r²SCAN", "program": "The DFT code, phono3py 4.13 and FourPhonon 1.3, with our own scripts for the force constants", "known_error": "In our test of r²SCAN near 300 K on 44 crystals that are bonded in three dimensions, it lay typically 13% above single crystals' measured values and 50% above polycrystals', and one in ten was off by a factor of 2. None of those was a metal or a magnet, or held hydrogen."}, "notes": ["The crystal is taken as perfectly ordered, and any mixing of its elements on one kind of site, as in a solid solution, would usually lower the conductivity, and greatly if their masses differ widely.", "The conductivity is a mean over directions, for the perfect lattice as it is at 0 K, whether or not that survives to this temperature.", "The force constants were fitted to the forces in 70 randomly displaced supercells, with Born charges found by perturbation theory with PBEsol, on the crystal as relaxed in that.", "The forces are those of the antiferromagnetic state that was calculated, at 0 K. Heat that the spins carry is left out, and so is their scattering of phonons. That scattering would lower the lattice's part, above all where the spins are disordered. In our test at 300 K, MnF₂, MnO and MnTe, and NiO and Fe₂O₃ with a U, came out at 0.7 to 1.4 times their measured conductivities, but Cr₂O₃ at 3.4 times.", "The strongest bonds set the cubic forces' share, which says little of a loosely held atom.", "The carriers' medians are weighted by the heat that each mode carries, and that of the free path needn't be the product of the other two. These medians follow whichever modes still carry the heat, so more scattering can raise them.", "Branches are counted from the lowest at each wavevector.", "The phonons' mesh has 225 wavevectors, and a listed mode's share of the heat is that of all its equivalent wavevectors together. The modes nearest Γ also stand for the longer waves that the mesh misses, so their shares, and those of the lowest frequencies, depend on the mesh.", "Tunnelling between branches is in the conductivity, and is left out of the shares of the heat and of the medians.", "The heat capacity and the diffusivity too are the vibrations' alone.", "Wavevectors q are in the reciprocal axes of the conventional cell.", "The vibrations are calculated without spin–orbit coupling, which can shift them with such heavy atoms.", "The remaining notes are on the crystal's structure and ground state.", "The gap in r²SCAN is typically 20 to 30% too narrow, by our tests.", "r²SCAN can choose the wrong magnetic order, or give one to a crystal that really has none."], "caution": "The crystal's structure or ground state is in some doubt; see the notes after the results.", "values": {"conductivity_W_per_m_K": 3.1, "conductivity_by_axis_W_per_m_K": {"a": 2.2, "b": 3.4, "c": 3.7}, "principal_conductivities_W_per_m_K": [2.2, 3.4, 3.9], "isotopically_pure_conductivity_W_per_m_K": 3.1, "conductivity_in_100_nm_grains_W_per_m_K": 2.3, "conductivity_by_axis_within_one_100_nm_grain_W_per_m_K": {"a": 1.6, "b": 2.5, "c": 2.5}, "frequency_below_which_heat_is_carried_in_100_nm_grains_cm-1": {"50%": 62, "90%": 216}, "percent_of_heat_by_the_lowest_three_branches_in_100_nm_grains": 55, "lattice_thermal_diffusivity_mm2_per_s": 1.3, "isochoric_heat_capacity_MJ_per_m3_K": 2.43, "heat_carriers": {"median_free_path_nm": 25, "median_speed_km_per_s": 2.4, "median_lifetime_ps": 9.4, "percent_of_heat_capacity_that_carries_half_the_heat": 0.55}, "frequency_below_which_heat_is_carried_cm-1": {"50%": 46, "90%": 142}, "percent_of_heat_by_frequency_cm-1": {"0 to 50": 54, "50 to 100": 25, "100 to 150": 12, "150 to 200": 2, "200 to 250": 1, "250 to 300": 1, "over 300": 5}, "percent_of_heat_by_branch": {"1": 18, "2": 30, "3": 20, "4": 5, "5": 2, "6": 1, "7 to 72": 25}, "modes_that_carry_the_most_heat": [{"branch": 3, "at": "q = (0, 0, 1/5)", "equivalent_wavevectors": 2, "frequency_cm-1": 45, "speed_km_per_s": 4.9, "lifetime_ps": 27, "percent_of_heat": 5.3}, {"branch": 1, "at": "q = (0, 0, 1/5)", "equivalent_wavevectors": 2, "frequency_cm-1": 21, "speed_km_per_s": 2.6, "lifetime_ps": 92, "percent_of_heat": 5.2}, {"branch": 2, "at": "q = (0, 1/9, 1/5)", "equivalent_wavevectors": 4, "frequency_cm-1": 32, "speed_km_per_s": 2.8, "lifetime_ps": 46, "percent_of_heat": 4.4}, {"branch": 3, "at": "q = (0, 1/9, 0)", "equivalent_wavevectors": 2, "frequency_cm-1": 36, "speed_km_per_s": 5.0, "lifetime_ps": 29, "percent_of_heat": 4.3}, {"branch": 2, "at": "q = (1/5, 0, 0)", "equivalent_wavevectors": 2, "frequency_cm-1": 20, "speed_km_per_s": 2.3, "lifetime_ps": 72, "percent_of_heat": 3.2}, {"branch": 2, "at": "q = (1/5, 1/9, 0)", "equivalent_wavevectors": 4, "frequency_cm-1": 30, "speed_km_per_s": 2.7, "lifetime_ps": 30, "percent_of_heat": 2.8}, {"branch": 2, "at": "q = (0, 0, 1/5)", "equivalent_wavevectors": 2, "frequency_cm-1": 25, "speed_km_per_s": 2.9, "lifetime_ps": 37, "percent_of_heat": 2.5}, {"branch": 1, "at": "q = (1/5, 1/9, 0)", "equivalent_wavevectors": 4, "frequency_cm-1": 27, "speed_km_per_s": 2.6, "lifetime_ps": 30, "percent_of_heat": 2.5}], "heat_capacity_weighted_anharmonic_linewidth_percent_of_frequency": 2.4, "cubic_forces_at_classical_thermal_displacements_percent_of_harmonic": 15, "four_phonon_percent_of_heat_carrying_phonons_scattering": 10, "tunnelling_percent_of_conductivity": 11}, "structure": {"cell": {"a": 7.776, "b": 5.505, "c": 7.778, "beta": 96.8}, "sites": [["Gd", "4e", 0.1356, 0.2311, 0.3881], ["Bi", "4e", 0.3392, 0.7276, 0.182], ["O", "4e", 0.1109, 0.5083, 0.1664], ["O", "4e", 0.1625, 0.0006, 0.115], ["O", "4e", 0.3301, 0.6007, 0.9272], ["O", "4e", 0.4214, 0.0987, 0.8188]], "relaxed_in": "r²SCAN", "starting_structure": "a guess, made by putting other elements into another crystal's structure, and relaxing or resizing it with learned potentials"}, "ground_state": {"method": "r²SCAN", "program": "dft", "energy_above_hull_meV_per_atom": 0, "magnetic_order": "antiferromagnetic", "kind_of_order_is_decided_in_this_method": false}, "notes_on_the_results": {"notes": ["The direction of the lowest principal value lies 12° from a.", "The conductivity would be 10% higher without four-phonon scattering, and 1% lower in the relaxation-time approximation.", "Our own correction for the longest sound waves, which phono3py's mesh samples poorly, gives 17% of the conductivity.", "The grains' walls are taken to scatter every phonon. The conductivity in grains includes 0.35 W/(m K) of tunnelling, which was calculated again with the walls' scattering added to the modes' widths. The values by axis within one grain include tunnelling.", "Tunnelling isn't calculated again for the mean values without four-phonon scattering and with one isotope of each element, but is held at 0.35 W/(m K).", "By the fitted force constants, the lowest optical mode at Γ is 63 cm⁻¹, with 55% of its kinetic energy on Gd and 36% on Bi; and the lowest mode of the waves that double the cell, at q = (1/2, 0, 0), is 30 cm⁻¹, moving the atoms mostly along b, with 51% of its kinetic energy on Bi, 33% on Gd and 16% on O. Under 40 cm⁻¹ the fit can be off by tens of cm⁻¹, and can hide a weak instability. A mode can be low because its atoms are heavy, so these shares needn't show which atom is held most loosely.", "A separate calculation of its harmonic spectrum, by frozen waves, found no imaginary mode at its own wavevectors.", "The remaining notes are on the crystal's structure and ground state.", "An estimate puts this formula's other structure higher. It rests on a stored DFT result in the DFT code's r²SCAN+rVV10, shifted by a fit to the scale of the DFT code's r²SCAN. Only the shift depends on a structure that a learned potential relaxed.", "The magnetic order is undecided, since the lowest states are too close to rank with confidence."]}, "run_times": {"this_property": ["Drawing of randomly displaced supercells: 2 s on 4 vCPUs (AMD EPYC).", "r²SCAN single point, 74 runs (spin-polarised): from 26 s (72 atoms, 6 k-points) to 4.3 min (120 atoms, 12 k-points) on 16 vCPUs, summing to 99 min.", "PBEsol single point (24 atoms, 32 k-points, spin-polarised): 28 s on 4 vCPUs (AMD EPYC).", "PBEsol single point, 2 runs (24 atoms, spin-polarised): 35 s (128 k-points) and 37 s (120 k-points) on 16 vCPUs (AMD EPYC).", "PBEsol relaxation (24 atoms, 54 k-points, spin-polarised, 6 steps): 36 s on 16 vCPUs (AMD EPYC).", "PBEsol single point with band energies, 2 runs (24 atoms, 120 k-points, spin-polarised): 39 s (bands at 11 k-points) and 1.7 min (bands at 127 k-points) on 16 vCPUs (AMD EPYC).", "PBEsol DFPT permittivity and Born charges with their ground state (24 atoms, 72 k-points, 640-point k-mesh for the field's response in a reduced basis, spin-polarised): 7.7 min on 32 vCPUs (AMD EPYC).", "phono3py and FourPhonon, phonon Boltzmann transport with three-phonon scattering and randomly sampled four-phonon processes, after a fit of force constants to given forces (24 atoms, 225 three-phonon q-points): 6.3 min on 16 vCPUs (AMD EPYC).", "Together these used 33 vCPU-hours."]}}